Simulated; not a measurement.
{"formula": "Ca3AlP3", "space_group": "Pnma", "property": "point defect", "of": {"defect": "Li on Ca's site", "site": ["Ca", "4c", 0.2732, 0.25, 0.2902]}, "method": {"name": "r²SCAN supercell at one k-point, searched from several starting structures in PBEsol, corrected for its size, and set against HSE06's band edges", "program": "VASP 6.6.1, with our DFT code for the band edges and the permittivity, and pydefect 0.10.1 for the correction", "known_error": "Twenty-four acceptors' levels were 0.26 eV from measured ones on average, and mostly too deep, and localised holes were up to 0.8 eV too deep; formation energies were 0.5 eV off for Schottky and Frenkel pairs, nearly all in halides, and a like calculation of neutral oxygen vacancies was 0.8 eV off."}, "notes": ["The remaining notes are on the crystal's structure and ground state.", "The gap in r²SCAN is typically 20 to 30% too narrow, by our tests."], "caution": "Some of these results are doubtful; see the notes after them.", "structure": {"cell": {"a": 11.985, "b": 4.072, "c": 13.081}, "sites": [["Ca", "4c", 0.0716, 0.25, 0.1043], ["Ca", "4c", 0.2732, 0.25, 0.2902], ["Ca", "4c", 0.3548, 0.25, 0.001], ["Al", "4c", 0.0568, 0.25, 0.7027], ["P", "4c", 0.0414, 0.25, 0.3506], ["P", "4c", 0.0976, 0.25, 0.8822], ["P", "4c", 0.24, 0.25, 0.6271]], "relaxed_in": "r²SCAN", "starting_structure": "a calculated one from the Alexandria database"}, "values": {"host_band_gap_eV": 1.56, "stable_charges": [1, 0, -1], "transition_levels": [{"charges": "+1/0", "above_valence_band_eV": null, "below_conduction_band_eV": null}, {"charges": "0/-1", "above_valence_band_eV": 0.36, "below_conduction_band_eV": 1.2, "kind": "hole localised at the defect"}], "formation_energy_with_fermi_level_at_valence_band_top_eV": {"+1": 0.95, "0": 1.04, "-1": 1.4}, "formation_energy_with_fermi_level_in_mid_gap_eV": 0.62, "growth_for_these_energies": {"favours_the_defect": "most", "chemical_potentials_from_elements_at_0_K_eV": {"Li": -1.03, "Ca": -2.0}, "in_equilibrium_with": ["solid Ca₃Al₂P₄ from the Materials Project", "solid CaP from the Materials Project", "solid LiCaP from the Materials Project"]}, "unpaired_electrons": {"+1": 0, "0": 1, "-1": 0}, "capture_of_a_carrier": {"charge_before": 0, "captures": "electron", "zero_phonon_line_eV": 1.2, "relaxation_energy_eV": 0.3, "mean_phonon_energy_meV": 34, "huang_rhys_factor": 9.0, "classical_barrier_to_nonradiative_capture_eV": 0.67, "emission_peak_if_radiative_eV": 0.9, "emission_width_at_300_K_eV": 0.31}}, "ground_state": {"method": "r²SCAN", "program": "our DFT code", "energy_above_hull_meV_per_atom": 0, "magnetic_order": "none"}, "notes_on_the_results": {"notes": ["Charges from +1 to −1 were calculated, in a supercell of 84 atoms whose images lie 12.0 Å apart. There, at one mean-value k-point, away from Γ, VASP relaxed eleven defect structures with PBEsol, and then, with r²SCAN, the best at each charge that the defect held. A relaxation stops, often at its first step in the second functional, once it is predicted to gain under 4 meV more in the first or 8 meV in the second, and that gain is counted. One that runs out of steps may have up to 50 meV left. The size correction (after Kumagai and Oba) uses a static permittivity of 15.0 to 16.9 by axis. Of three sites it is on the one that is lowest at a charge of −1, by 0.10 and 0.43 eV in PBEsol. Its other charges were started only there, and on another site its levels may differ.", "Aligned by the mean electrostatic potential, HSE06's valence-band top lies 0.27 eV below r²SCAN's, and its conduction-band bottom 0.09 eV above r²SCAN's, whose gap is 1.20 eV with the supercell's settings. Unless it is said below, a deep level stays put while those edges move, so its depth changes by that edge's shift.", "The level (+1/0) isn't settled, since if the localised hole comes out too deep, it comes out too near the valence band. The crossing (+1/−1) doesn't depend on that, and lies 0.22 eV above the valence-band top. At the level (0/−1) the hole is localised on a pair of P that were 3.98 Å apart. Its energy is taken from the orbital that it empties, in the distorted cell with that orbital filled, since r²SCAN would spread it out, and moves with the valence-band top from r²SCAN to HSE06.", "At a charge of −1, it has 5 P at 2.72 to 3.05 Å, 2 Al at 2.99 to 3.03 Å and 1 Ca at 3.31 Å, where Ca had 5 P at 2.83 to 2.95 Å, 2 Al at 3.10 Å and 1 Ca at 3.43 Å. At a charge of +1, it has 5 P at 2.56 to 2.77 Å, 1 Ca at 2.95 Å and 2 Al at 3.05 Å, where Ca had 5 P at 2.83 to 2.95 Å, 2 Al at 3.10 Å and 1 Ca at 3.43 Å, and lies 0.5 Å off the site, and 2 P atoms have moved 0.9 Å towards the defect's site, and two P have formed a bond of 2.36 Å. At a charge of 0 the defect has the localised hole. It is shared by two P, which close from 3.98 to 3.80 Å and hold 32% and 29% of its orbital.", "At a charge of 0 the defect can capture an electron from the conduction-band bottom, which frees 1.20 eV. The atoms then move, by 1.6 amu^½ Å in mass-weighted distance, and give 0.30 eV to phonons, so the emission peaks at 0.90 eV. Of that relaxation, 0.10 eV is the correction for the cell's size, mostly for the ions' polarisation beyond it. The motion and its forces are only those within the cell. By the forces that set off that motion, the phonons' mean energy is 34 meV, and so the Huang–Rhys factor is 9.0. That makes the band 0.24 eV wide at half its height in the cold, and 0.31 eV at 300 K. The two states' parabolas cross 0.67 eV up, which is the classical barrier to capture without light. Any error in HSE06's gap passes into these energies. Stiff modes rule the phonons' mean energy, so the Huang–Rhys factor is a lower bound. In our tests in GaN, this method's emission peaks were 0.15 to 0.9 eV too low.", "These numbers aren't settled, and are only for information. Counted from the valence-band top, the runs put the level (+1/0) at 0.09 eV.", "With the Fermi level less than 0.16 eV below the conduction-band bottom its energy is below zero, so it would form until it had pushed the Fermi level back.", "The charge 0 is stable by only 0.13 eV, which is within this method's error, so it may not be stable at all. This Li has no valence electron left to give once the defect's charge is −1, so at +1 the further holes are on the host's atoms. Only the nearest neighbours are listed, so longer bonds may be left out.", "The remaining notes are on the crystal's structure and ground state.", "Learned potentials relaxed some other structures of this formula and put them higher, and DFT didn't calculate them, so one may still be lower."]}, "run_times": {"this_property": ["Our DFT code, r²SCAN single point (28 atoms, 20 k-points): 18 s on 4 vCPUs (AMD EPYC).", "Our DFT code, HSE06 single point (28 atoms, 24 k-points): 2.5 min on 32 vCPUs (AMD EPYC).", "Our DFT code, r²SCAN single point with band energies (28 atoms, 32 k-points, bands at 4 k-points): 25 s on 4 vCPUs (AMD EPYC).", "Our DFT code, r²SCAN DFPT Γ-point phonons, permittivity and Born charges with their ground state (28 atoms, 40 k-points, further k-points of its own for the field's response): 2.8 min on 16 vCPUs (AMD EPYC).", "pydefect, finite-size charge corrections, 18 runs: 2 to 5 s each on 4 vCPUs, summing to 57 s.", "Its runs, timed or not, include those on the perfect crystal, and any on an element, but not those behind its hull of competing phases."]}}